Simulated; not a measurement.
{"formula": "MgNb4Ru5", "space_group": "P4/mmm", "property": "electric field gradients and quadrupole couplings", "method": {"name": "r²SCAN", "program": "dft", "known_error": "In our tests on 74 crystals, none a known magnet or with a U, 83 quadrupole couplings lay typically 10% from the measured ones, but small ones can be far off, and in four salts with nearly degenerate d orbitals Fe's Mössbauer splittings were mostly 1.6 to 3 times too large."}, "notes": ["The gradients are for atoms at rest. Vzz is the tensor's principal value of largest size. A coupling is the size of eQVzz/h, for the isotope's tabulated quadrupole moment Q (Stone, IAEA, INDC(NDS)-0833, 2021). A site's number counts its element's sites in the structure's order.", "The gradients are those of the magnetic state, whose order, uneven filling of the orbitals or slight distortion can give a site a gradient or an asymmetry that the structure's symmetry forbids. Where it makes a site's atoms differ, the largest is given. An NQR line leaves out the hyperfine field of that order, which would split it.", "The remaining notes are on the crystal's structure and ground state.", "r²SCAN can give a metal moments that are too large, or that the real one lacks, and can choose the wrong order."], "caution": "Some of these results are doubtful; see the notes after them.", "structure": {"cell": {"a": 3.161, "c": 15.715}, "sites": [["Mg", "1a", 0, 0, 0], ["Nb", "2g", 0, 0, 0.1951], ["Nb", "2g", 0, 0, 0.3996], ["Ru", "1d", 0.5, 0.5, 0.5], ["Ru", "2h", 0.5, 0.5, 0.1073], ["Ru", "2h", 0.5, 0.5, 0.3003]], "relaxed_in": "r²SCAN", "starting_structure": "a calculated one from the Alexandria database"}, "values": {"sites": {"Mg": {"Vzz_1e21_V_per_m2": -0.27, "asymmetry": 0.0, "isotope": "25Mg", "quadrupole_coupling_size_MHz": 1.3, "highest_NQR_line_MHz": 0.389}, "Nb1": {"Vzz_1e21_V_per_m2": 2.53, "asymmetry": 0.0, "Vzz_axis": "along c", "isotope": "93Nb", "quadrupole_coupling_size_MHz": 19.6, "highest_NQR_line_MHz": 3.27}, "Nb2": {"Vzz_1e21_V_per_m2": 0.49, "asymmetry": 0.0, "Vzz_axis": "along c", "isotope": "93Nb", "quadrupole_coupling_size_MHz": 3.8, "highest_NQR_line_MHz": 0.633}, "Ru1": {"Vzz_1e21_V_per_m2": null}, "Ru2": {"Vzz_1e21_V_per_m2": -2.54, "asymmetry": 0.0, "isotope": "101Ru", "quadrupole_coupling_size_MHz": 28.2, "highest_NQR_line_MHz": 8.47}, "Ru3": {"Vzz_1e21_V_per_m2": -2.52, "asymmetry": 0.0, "isotope": "101Ru", "quadrupole_coupling_size_MHz": 28.0, "highest_NQR_line_MHz": 8.41}}}, "ground_state": {"method": "r²SCAN", "program": "dft", "energy_above_hull_meV_per_atom": 52, "magnetic_order": "ferromagnetic", "kind_of_order_is_decided_in_this_method": false}, "notes_on_the_results": {"notes": ["In 10²¹ V/m², Vzz comes out as −0.08 (asymmetry 0.00) at Ru1. That isn't given as a value, since it changes much with the k-points.", "At Nb2, a coarser mesh of k-points changes the gradient by 21%.", "By Löwdin's projections, Nb1's d orbitals hold 4.14 electrons, and dxy + dx²−y² − (dxz + dyz)/2 − dz² is +0.07, with z along the axis of Vzz; Nb2's d orbitals hold 4.13 electrons, and dxy + dx²−y² − (dxz + dyz)/2 − dz² is 0.00, with z along the axis of Vzz. These counts move charge from anions to cations, so they compare only between sites with like neighbours, and to about 0.03 electron. A positive imbalance makes Vzz more positive, but uneven p orbitals, which aren't counted, often outweigh it.", "At Mg, Ru2 and Ru3, a coarser mesh of k-points may change the gradient by up to a quarter, or by 0.04 × 10²¹ V/m² where it is small.", "The remaining notes are on the crystal's structure and ground state.", "The magnetic order is undecided, since the lowest states are too close to rank with confidence.", "The ground state leaves out spin–orbit coupling, which is strong on Ru, and can change or remove the moments, and with them the order and any gap."]}, "run_times": {"this_property": ["r²SCAN single point with electric field gradients, 2 runs (10 atoms, spin-polarised): 42 s (1,176 k-points) and 83 s (2,592 k-points) on 16 vCPUs (AMD EPYC).", "r²SCAN single point (10 atoms, 576 k-points, spin-polarised): 30 s on 16 vCPUs (AMD EPYC).", "Together these used 41 vCPU-minutes."]}}